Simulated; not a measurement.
{"formula": "WPd6Cu5", "space_group": "Cmmm", "property": "orbital make-up of the electronic states", "method": {"name": "r²SCAN, with Löwdin's projections of the states", "program": "our DFT code", "known_error": "In our tests on 61 crystals, our DFT code and VASP agreed within 0.05 eV on a centre and 1 point on a share nine times in ten, but another choice of orbitals often changes a share by 10 to 60% of itself, and typically moves a centre by 0.1 eV, or by 0.3 for an early metal's d and 0.7 for a metal's p."}, "notes": ["Our DFT code projects the states on free atoms' orbitals, made orthogonal by Löwdin's method, and our own script averages over energy, so counts and shares are approximate.", "A shell's centre is the mean energy of the middle 80% of its filled states, over all its element's atoms, and its marks are the means around their 10% and 90% points. Its count includes its share of the bonds, so a formally empty shell has one too.", "Energies are from the Fermi level, and states are counted down to −12 eV, or −17 for W 5d. A shell may have gaps between its marks, so its centre is a mean and needn't be a level. Weight in a distant band can pull a mark far out, and the centre too.", "Densities of states are of both spins, and are converged to about 5%, except beside narrow peaks and in dips. Those at the Fermi level are averaged over about 0.1 eV, so beside a steep edge they take in its tail.", "The rest of the states lies in shells that aren't named, such as most elements' outer s, or in no orbital, as between the atoms. Most metals' empty p shells aren't projected on, so their neighbours' counts and shares take in part of that weight.", "These states are calculated without spin–orbit coupling, which would split W 5d."], "values": {"filled_shells": {"W 5d": {"electrons_per_atom": 4.7, "centre_eV": -3.76, "lower_mark_eV": -5.9, "upper_mark_eV": -0.6}, "Pd 4d": {"electrons_per_atom": 9.3, "centre_eV": -3.39, "lower_mark_eV": -5.4, "upper_mark_eV": -1.3}, "Cu 3d": {"electrons_per_atom": 9.8, "centre_eV": -2.52, "lower_mark_eV": -4.3, "upper_mark_eV": -1.3}}, "states_at_the_fermi_level_per_eV_per_atom": 0.46, "mean_states_per_eV_per_atom_in_ranges_from_the_fermi_level": {"−1.5 to 0 eV": 1.02, "−0.3 to 0 eV": 0.42, "0 to 0.3 eV": 0.46, "0 to 1.5 eV": 0.51}, "shares_at_the_fermi_level_percent": {"Pd 4d": 31, "W 5d": 27, "Cu 3d": 15, "the rest": 27}, "states_at_the_fermi_level_per_eV_per_atom_of_its_element": {"W 5d": 1.51, "Pd 4d": 0.28, "Cu 3d": 0.17}}, "structure": {"cell": {"a": 3.93, "b": 11.766, "c": 7.05}, "sites": [["W", "2a", 0, 0, 0], ["Pd", "4l", 0, 0.5, 0.2489], ["Pd", "8n", 0, 0.1662, 0.2496], ["Cu", "2d", 0, 0, 0.5], ["Cu", "4i", 0, 0.3343, 0], ["Cu", "4j", 0, 0.3342, 0.5]], "relaxed_in": "r²SCAN", "starting_structure": "a calculated one from the Alexandria database"}, "ground_state": {"method": "r²SCAN", "program": "our DFT code", "energy_above_hull_meV_per_atom": 38, "magnetic_order": "none"}, "notes_on_the_results": {"notes": ["Within 1.5 eV of the Fermi level the density of states, per eV and atom and averaged over about 0.1 eV, is highest (2.15) at −1.40 eV. Within 1.5 eV of the Fermi level it is lowest (0.34) at +1.15 eV."]}, "run_times": {"this_property": ["Our DFT code, r²SCAN single point with density of states (12 atoms, 500 k-points, 3,240-point k-mesh for the density of states): 1.9 min on 16 vCPUs (Intel Xeon)."]}}